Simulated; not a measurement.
{"formula": "Hf4RhPd", "space_group": "Cmmm", "property": "plasma frequency and Fermi velocity", "method": {"name": "r²SCAN", "program": "The DFT code and BoltzTraP2 26.3.1", "known_error": "In our tests on 28 metals, its plasma frequencies missed the measured ones by 13% in the median and were mostly too high, most of all in the magnets Fe and FeSn, at 1.7 and 2.6 times the measured."}, "notes": ["BoltzTraP2 interpolated the bands from 754 irreducible k-points. The sums over the Fermi surface are at 300 K, without spin–orbit coupling. The plasma frequency is Drude's, unscreened. All electrons are taken to have one mean free path λ, which isn't calculated. Correlations that make electrons heavier are left out."], "values": {"plasma_frequency_eV": 4.39, "rms_fermi_velocity_1e5_m_per_s": 4.85, "resistivity_times_mean_free_path_1e-16_ohm_m2": 13.0, "lowest_plasma_frequency_eV": 4.19, "highest_plasma_frequency_eV": 4.53, "resistivity_times_mean_free_path_along_best_axis_1e-16_ohm_m2": 13.0, "resistivity_times_mean_free_path_along_worst_axis_1e-16_ohm_m2": 13.1}, "structure": {"cell": {"a": 4.628, "b": 10.606, "c": 4.625}, "sites": [["Hf", "4i", 0, 0.3432, 0], ["Hf", "4j", 0, 0.1557, 0.5], ["Rh", "2a", 0, 0, 0], ["Pd", "2c", 0.5, 0, 0.5]], "relaxed_in": "r²SCAN", "starting_structure": "a calculated one from the Open Quantum Materials Database"}, "ground_state": {"method": "r²SCAN", "program": "dft", "energy_above_hull_meV_per_atom": 0, "magnetic_order": "none"}, "notes_on_the_results": {"notes": ["The plasma frequency is 4.53 eV along a, 4.44 along c and 4.19 along b, with a root mean square of 4.39. On their own k-mesh, these sums have 0.59 states per eV and atom at the Fermi level.", "The resistivity times λ is 13.0 × 10⁻¹⁶ Ω m² along c, 13.0 along b and 13.1 along a, with a harmonic mean of 13.0."]}, "run_times": {"this_property": ["r²SCAN single point with band energies (6 atoms, 420 k-points, bands at 117 k-points): 23 s on 4 vCPUs (AMD EPYC).", "r²SCAN single point with band energies, 4 runs (6 atoms, 420 k-points): from 9 s (bands at 320 k-points) to 15 s (bands at 754 k-points) on 16 vCPUs (AMD EPYC), summing to 48 s.", "BoltzTraP2, band interpolation and Boltzmann transport, 3 runs (6 atoms): from 6 s (5 bands, 117 irreducible k-points) to 8 s (6 bands, 308 irreducible k-points) on 4 vCPUs, summing to 21 s.", "Together these used 16 vCPU-minutes."]}}